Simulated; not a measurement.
{"material": "amorphous Ge₁₉Se₅₅Te₂₆", "nominal_atomic_percent": {"Ge": 19.0, "Se": 55.0, "Te": 26.0}, "how_its_cells_were_made": "A learned potential (a NEP) cooled 6 melts of about 100 atoms (starting temperature 1200 K) at 0.7 K/ps, under 0.3 GPa, and another, PET-MAD, annealed them. VASP, in r²SCAN+rVV10 without spin, then relaxed each glass's atoms and volume at 0 K. The melts were cooled under a load, which was chosen to bring six trial glasses near their measured densities. So fast a quench leaves more disorder than a real glass has, and the composition may really crystallise or unmix.", "cell": "Number 4 of 6. One cell's values scatter about the glass's.", "atoms_in_the_cell": {"Ge": 19, "Se": 55, "Te": 26}, "structure": {"method": "A learned potential's quench, last relaxed in r²SCAN+rVV10 by our DFT code.", "cubic_cell_side_angstrom": 14.807, "positions_angstrom": {"Ge": [[12.06, 2.62, 10.78], [12.63, 11.53, 3.35], [11.68, 11.49, 14.63], [6.49, 12.03, 0.99], [6.26, 2.72, 0.2], [8.67, 7.7, 6.4], [14.45, 3.1, 6.31], [1.42, 12.05, 12.92], [3.84, 10.35, 14.62], [8.21, 10.94, 8.23], [9.71, 13.43, 2.27], [14.4, 3.93, 13.69], [1.16, 5.11, 3.97], [11.01, 4.9, 13.4], [2.29, 4.92, 0.26], [13.45, 13.88, 12.21], [9.39, 0.01, 5.52], [12.97, 14.74, 5.59], [8.77, 4.06, 1.19]], "Se": [[6.17, 10.09, 9.09], [2.89, 12.94, 8.43], [5.31, 3.73, 13.02], [11.91, 0.21, 10.8], [14.01, 0.15, 14.24], [1.64, 3.0, 5.03], [7.46, 13.18, 7.75], [3.31, 1.49, 2.58], [10.59, 7.24, 7.75], [0.49, 9.83, 13.26], [7.04, 11.99, 13.45], [12.68, 2.2, 4.99], [12.39, 11.74, 12.39], [6.93, 9.81, 1.79], [8.75, 10.06, 6.11], [3.73, 11.62, 12.59], [0.45, 6.13, 14.09], [13.72, 5.28, 6.88], [12.33, 6.65, 12.49], [12.08, 8.0, 3.89], [11.46, 3.22, 8.54], [3.91, 9.56, 3.81], [5.79, 8.88, 14.75], [11.14, 13.9, 6.85], [10.22, 11.38, 3.31], [4.24, 6.36, 10.19], [0.54, 9.26, 8.26], [4.12, 12.01, 1.49], [2.93, 5.62, 2.48], [10.78, 13.66, 0.21], [4.34, 5.63, 14.09], [6.55, 4.36, 1.94], [9.9, 11.27, 9.91], [12.34, 3.48, 14.79], [13.63, 13.67, 3.57], [3.65, 7.9, 5.6], [1.76, 9.34, 0.38], [0.59, 13.17, 11.02], [10.07, 3.32, 11.88], [1.44, 2.74, 14.58], [14.66, 1.66, 8.21], [13.95, 4.79, 2.79], [6.82, 6.51, 7.35], [10.55, 4.2, 2.78], [7.6, 13.26, 5.39], [14.15, 3.64, 11.32], [3.0, 1.24, 10.29], [9.11, 5.85, 14.44], [10.16, 0.66, 3.39], [0.12, 14.5, 6.94], [8.58, 1.91, 6.72], [13.53, 10.93, 1.23], [8.75, 7.15, 4.1], [8.55, 1.99, 0.06], [7.36, 13.82, 2.22]], "Te": [[6.69, 9.29, 11.45], [12.07, 11.03, 8.65], [6.59, 6.56, 11.23], [10.47, 8.39, 12.17], [0.95, 6.67, 6.05], [5.29, 5.98, 5.41], [1.32, 13.65, 0.15], [2.65, 7.82, 11.48], [10.0, 5.29, 9.3], [9.18, 4.71, 4.82], [6.12, 3.59, 9.24], [3.66, 2.97, 8.47], [4.71, 0.79, 6.42], [4.51, 0.81, 0.47], [4.87, 14.38, 10.04], [3.78, 14.26, 4.16], [4.24, 12.02, 6.55], [13.56, 9.75, 4.99], [13.34, 8.73, 9.72], [13.52, 7.15, 1.95], [2.44, 10.03, 9.82], [6.59, 2.48, 5.22], [8.24, 14.07, 12.7], [2.18, 10.93, 4.96], [10.07, 9.45, 14.65], [6.74, 1.27, 11.45]]}}, "density": {"method": "The volume that VASP's r²SCAN+rVV10 gave after the learned potential's quench.", "known_error": "It was about 4% under the measured density in 32 chalcogenide glasses and films.", "g_per_cm3": 4.62}, "thermal_conductivity": {"method": "Calculated by the harmonic theory of Allen and Feldman, in r²SCAN+rVV10 without spin, by our plane-wave PAW DFT code. That relaxed the cell's atoms again at its volume, to 0.003 eV/Å, and found its force constants by perturbation theory, at 300 eV and Γ. They were interpolated to 4×4×4 wavevectors. The long-ranged forces of the Born charges are left out in this cell, where the filled and empty levels at that k-point, which may be a defect's, lie within 0.5 eV, and the levels there are smeared by 0.05 eV. A mode's diffusivity sums its couplings to the others by the heat flux, and we gave that sum's delta function a Gaussian's standard deviation of 0.33 meV, which is four spacings of the lower half of the modes. The modes have Bose–Einstein statistics, and the structure is frozen at every temperature. Anharmonicity, the long free paths of sound waves, any electrons' heat and a film's interfaces are left out.", "known_error": "It usually reads low, and it failed its check on changes. For about 35 chalcogenide glasses and films at room temperature, it gave a median of about 0.75 of the measured value, and 0.6 to 1.15 for eight in ten. Most bulk selenides read about 0.7, as did Ge₂Sb₂Te₅, the best-measured film, while one laboratory's films and two Te-rich glasses mostly read high. It followed the changes among bulk Ge–Ga–Se glasses, but among like tellurides it did worse than assuming none. Other temperatures are unchecked, and many such glasses soften or crystallise below 600 K.", "at_300_k_w_per_m_k": 0.127, "along_x_y_and_z_at_300_k_w_per_m_k": [0.131, 0.129, 0.122], "by_temperature_w_per_m_k": {"100 K": 0.119, "150 K": 0.124, "200 K": 0.126, "250 K": 0.127, "300 K": 0.127, "400 K": 0.128, "500 K": 0.128, "600 K": 0.128}}, "run_times": ["r²SCAN+rVV10 relaxation, perturbation theory and Allen–Feldman sums in our DFT code (100 atoms): 1,193 s on 16 vCPUs (AMD EPYC)."]}